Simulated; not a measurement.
{"formula": "Sm3TaO7", "space_group": "C222_1", "property": "quasiparticle band gap", "method": {"name": "G₀W₀ from r²SCAN, without phonons or spin–orbit coupling, but for the values that name the coupling", "program": "our DFT code", "known_error": "In our tests on 47 oxides of early transition metals, G₀W₀ from r²SCAN was nearly always too wide: by 0.3 eV on average against ten band gaps, and by 1.2 against 37 edges of absorption. With Ti, V or Cr that is probably partly because our basis is incomplete."}, "notes": ["The 4f electrons of Sm are held in the core, so this is the gap between the other bands, and any 4f level inside it is missed. There is no harder PAW file with that core, so every run has the usual one for Sm.", "Spin–orbit coupling on Ta can narrow the gap by tenths of an eV or more where its p or d states form a band edge, above all a degenerate one.", "Excitons absorb light below this gap: by some tens of meV in a covalent semiconductor, by up to several tenths of an eV in an oxide, and by 1 to 4 eV where molecular ions or separate groups, such as NO₂⁻ or VO₄³⁻, hold them.", "Our DFT code gives the quasiparticle levels, and our own scripts extrapolate them in plane waves and k-points and interpolate them onto a denser mesh of k-points.", "Coordinates of k are in the reciprocal axes of the conventional cell.", "The remaining notes are on the crystal's structure and ground state.", "Sm is calculated as trivalent, with its 4f electrons held in the core, so their moment and levels are left out. Its PAW file is pslibrary's, regenerated with an added f projector that was set by agreement with VASP.", "Sm's empty 4f level may really lie below the conduction band, and narrow the gap.", "The ground state's values with spin–orbit coupling are our DFT code's without it, plus the changes that VASP finds in r²SCAN, since our DFT code can't add it with our PAW files that hold 4f electrons in the core."], "caution": "Some of these results are doubtful; see the notes after them.", "structure": {"cell": {"a": 7.666, "b": 10.71, "c": 7.57}, "sites": [["Sm", "4a", 0.0338, 0, 0], ["Sm", "8c", 0.2325, 0.2687, 0.7588], ["Ta", "4a", 0.5016, 0, 0], ["O", "4b", 0, 0.1294, 0.25], ["O", "4b", 0, 0.5619, 0.25], ["O", "4b", 0, 0.8624, 0.25], ["O", "8c", 0.1758, 0.3733, 0.0412], ["O", "8c", 0.2013, 0.3787, 0.477]], "relaxed_in": "r²SCAN", "starting_structure": "a measured one from the Crystallography Open Database"}, "values": {"band_gap_eV": 5.72, "gap_type": "indirect", "valence_top_at": "zone-boundary point k = (0, 1, 0)", "conduction_bottom_at": "Γ", "least_direct_gap_eV": 5.99, "least_direct_gap_at": "Γ", "numerical_error_eV": 0.08, "quasiparticle_weight_at_valence_top": 0.77, "quasiparticle_weight_at_conduction_bottom": 0.81, "gap_between_the_same_states_in_r²SCAN_eV": 4.05, "gap_between_the_same_states_with_bare_exchange_eV": 14.4, "band_gap_with_spin_orbit_eV": 5.62, "least_direct_gap_with_spin_orbit_eV": 5.87}, "ground_state": {"method": "r²SCAN", "program": "our DFT code", "energy_above_hull_meV_per_atom": 0, "band_gap_eV": 4.05, "band_gap_with_spin_orbit_eV": 3.95, "magnetic_order_without_4f_moments": "none"}, "notes_on_the_results": {"notes": ["On 27 k-points, with the screening and the empty bands cut off at 100 eV, G₀W₀'s gap is an unconverged 5.39 eV. Extrapolating the mesh, from 8 and 27 points, changes that by +0.01 eV. Extrapolating the basis, by runs with harder PAW files and cutoffs of up to 260 eV on a coarser mesh, and by a remainder that is fitted to higher cutoffs in small cells, changes it by +0.32 eV. An edge lies between the mesh's points, where the correction is interpolated. The numerical error is about ±0.08 eV, mostly from the basis.", "The gap with spin–orbit coupling is G₀W₀'s, less the 0.10 eV that the coupling takes from the gap in VASP's r²SCAN on this structure. That is only an estimate, and may be too wide, since VASP's band edges weren't searched for. The least direct gap with it is estimated in the same way. The coupling can't be added in our DFT code, since our PAW files with 4f electrons in the core are only scalar-relativistic.", "The remaining notes are on the crystal's structure and ground state.", "The ground state's band edges weren't searched for again with spin–orbit coupling, so its gap with that may be too wide."]}, "run_times": {"this_property": ["Our DFT code, G₀W₀@r²SCAN quasiparticle energies with their ground state, 4 runs (22 atoms): from 23 s (2 k-points, 794 bands, 100 eV screening cutoff) to 2.6 min (8 k-points, 794 bands, 100 eV screening cutoff) on 4 vCPUs (Intel Xeon), summing to 5.8 min.", "Our DFT code, G₀W₀@r²SCAN quasiparticle energies with their ground state, 2 runs (22 atoms): 62 s (2 k-points, 3,060 bands, 260 eV screening cutoff) and 3.7 min (3×3×3 k-mesh, 794 bands, 100 eV screening cutoff) on 16 vCPUs.", "Our DFT code, r²SCAN single point with band energies (22 atoms, 36 k-points, bands at 8 k-points): 22 s on 4 vCPUs (Intel Xeon).", "Together these used 1.7 vCPU-hours."]}}